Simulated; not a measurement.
{"formula": "ZnGaAlTe3Se", "space_group": "P1", "property": "Bader charges", "method": {"name": "r²SCAN+rVV10, with Bader's analysis of the density", "program": "our DFT code", "known_error": "In our tests on over 100 crystals, our DFT code's and VASP's mean charges of an element differed by 0.01 e in the median, and by about 0.3 e at most, in perchlorates, where our DFT code's match a calculation with all the electrons."}, "notes": ["A Bader charge is not an oxidation state: in a salt it's usually smaller, and in an alloy it also counts how the atoms share the space.", "Our own script averages the atoms' charges, and gives any maximum of the density on a bond between two like atoms of a non-metal or metalloid to those atoms.", "The values leave out spin–orbit coupling.", "The remaining notes are on the crystal's structure and ground state.", "The gap in r²SCAN+rVV10 is typically 20 to 30% too narrow, by our tests.", "With spin–orbit coupling a gap in r²SCAN+rVV10 is usually too narrow, so it needn't be nearer the real one than the gap without."], "values": {"mean_charges_e": {"Zn": 0.64, "Ga": 0.79, "Al": 2.05, "Te": -0.81, "Se": -1.04}, "mean_basin_volumes_Å3": {"Zn": 16.4, "Ga": 17.1, "Al": 7.9, "Te": 41.4, "Se": 34.9}}, "structure": {"cell": {"a": 5.88, "b": 5.888, "c": 7.097, "alpha": 114.34, "beta": 113.47, "gamma": 90.9}, "sites": [["Zn", "1a", 0, 0, 0], ["Ga", "1a", 0.7545, 0.2795, 0.5137], ["Al", "1a", 0.5208, 0.5218, 0.9972], ["Te", "1a", 0.1401, 0.1224, 0.7361], ["Te", "1a", 0.3795, 0.8783, 0.2717], ["Te", "1a", 0.9107, 0.4169, 0.2707], ["Se", "1a", 0.6247, 0.6392, 0.7482]], "relaxed_in": "r²SCAN+rVV10", "starting_structure": "a calculated one from the Open Quantum Materials Database"}, "ground_state": {"method": "r²SCAN+rVV10", "program": "our DFT code", "energy_above_hull_meV_per_atom": 27, "magnetic_order": "none"}, "run_times": {"this_property": ["Our DFT code, r²SCAN+rVV10 single point with Bader charges (7 atoms, 240 k-points): 17 s on 16 vCPUs (AMD EPYC)."]}}